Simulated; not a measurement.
{"property": "core-level binding energies and their shifts (XPS)", "surface": "bare RuAl(110)", "species": "B2H6 (diborane), after a reaction on the surface. It is split into B2H4 (bonded to the surface's Ru) and 2 × H (bonded to the surface's Ru). Within the adsorbate 3 B–H bonds opened.", "structure_from": "r²SCAN+rVV10 in our DFT code relaxed it, after a search with a learned potential. That search was for the whole adsorbate and met this product on the way, so other products may lie lower, and the barrier to it wasn't calculated. In that functional it lies at -3.38 eV from the clean slab and the free adsorbate.", "series": ["Core levels of the products of the adsorption of B2H6 on bare silicides and aluminides, changing the compound"], "slab": "The slab was cut from the bulk crystal, with 4 atomic layers. The lowest 2 are held at the bulk's places. Here its cell has 32 Ru, 32 Al, 2 B and 6 H in all, on 1.00 nm², which makes 1.00 of the added species per nm².", "definition": "A binding energy is the energy that takes one electron out of that atom's core shell, with the other electrons relaxed and the nuclei held, as in the main line of an X-ray photoelectron spectrum (XPS). It counts from the Fermi level. For a shift from a gas, the clean face's work function is added. A shift is this line less the other, so that a positive one is a higher binding energy. Its initial-state part is the change in the depth of the shell's Kohn–Sham level without a hole, and its final-state part is the rest, which is negative where the hole is better screened. Satellites, multiplets and vibrations are left out.", "method": "Plane-wave PAW DFT in VASP 6.6.1, in r²SCAN, RPBE and PBEsol, all on that one structure, with a cutoff of 450 eV, real-space projectors, Gaussian smearing of 0.15 eV, a Γ-centred 3×3 mesh, and the Coulomb kernel cut off across the vacuum. The PAW files are Ru, Al_GW, B and H. Each energy is the difference of two self-consistent total energies, with and without the hole (ΔSCF). The hole is spherical and has no spin, and the rest of the core is frozen. The runs have no spin. The electron goes to the Fermi level. Our own classical correction, for a charge and its mirror image with the calculated dipole, takes out the repulsion of the hole's periodic images. Charges are Bader's, from critic2, and count the hole's own. They're only a rough guide to a shift, since a hole makes its atom's basin swell, and the border between two atoms of one element moves easily. So a species' gain of Bader electrons overstates what the hole draws from the slab, most of all where its atom is bonded to the surface. A bond here is a distance within about 0.4 Å of the sum of two covalent radii.", "scale": "The calculation gives only differences, so each functional is made to match one measured line of each element, which no shift depends on: B 1s at 199.98 eV in BCl3 gas (as given by Beach, 1985); Ru 3d5/2 at 280 eV from the Fermi level in ruthenium (as given by the X-Ray Data Booklet); Al 2p3/2 at 72.7 eV from the Fermi level in aluminium (as given by Preobrajenski et al., 2021).", "known_errors": "Our lab check was on faces of metals, clean and with atoms or small molecules. r²SCAN missed 19 measured shifts of the substrate's own top atoms by 0.07 eV on average, or 20% of their mean size (RPBE by 0.06 eV and PBEsol by 0.06 eV), and by 0.1 at most, and had the right sign in 15 of the 15 of 0.2 eV or more. It missed 34 binding energies by 0.20 eV on average, or 0.05% (RPBE by 0.26 eV and PBEsol by 0.27 eV), and by 0.7 at most. In a change of those from one species or surface to another it missed by 0.29 eV, or 23% of the changes' mean size. That met our own marks. It had no case like this one, with such a species on this sort of substrate, so these values' errors may be larger. The scale of Ru and Al is set in a metallic crystal, and carries over to other materials less well. On such scales r²SCAN's binding energies of gases were off from measurements by -0.1 to +0.1 eV for Sn, -1.2 to -0.3 eV for Ti, -1.1 to -0.3 eV for Cr, +0.3 to +0.4 eV for Fe and +0.2 to +0.9 eV for Co (at most 0.3%), and no other element was tested. A distance between such a line and another element's has that error too, and shifts between like compounds should be surer. On the molecules by which we chose the PAW files, r²SCAN's shifts differed on average from those of all-electron PySCF, whose whole core relaxes, by 0.10 eV for B (3%; 5 molecules; 0.12 eV in the final-state part alone), 0.34 eV for Ru (5%; 3 molecules; 0.07 eV in the final-state part alone) and 0.15 eV for Al (6%; 6 molecules; 0.09 eV in the final-state part alone). In tests on Al, Cu or Ru, a line moved by 0.02 eV on average and 0.07 at most with the holes twice as far apart, at the same coverage (6 holes, in PBEsol); by 0.01 eV on average and 0.02 at most with a finer k-mesh (6 holes, in PBEsol); by 0.04 eV on average and 0.14 at most with a cutoff of 600 eV and exact projectors (6 holes, in r²SCAN). At the top of a tall species the holes' distance moved one by 0.11 eV. No thicker slab of a metal was tested. No shift of a surface species from a free molecule was checked against measurements, and such a one also has the error of the face's vacuum level. The lines are for this coverage, and include the field of the species in the other cells. In three PBEsol tests outside metals, a quarter of the coverage moved a line by 0.14 to 0.37 eV, or 14 to 27% of the species' change to the vacuum level. A line also depends on its structure: bonds 0.02 Å shorter moved one molecule's Hf 4f by 0.22 eV.", "substrate": {"about": "Its own lines are of a hole in a supercell of 128 atoms of the bulk crystal, at the slab's calculated lattice. The scales' crystals have lattices of their own, so even a pure metal's line can differ a little from the one that sets its scale.", "binding_energy_eV": {"Ru 3d5/2": {"r²SCAN": 278.67, "RPBE": 278.71, "PBEsol": 278.68}, "Al 2p3/2": {"r²SCAN": 71.62, "RPBE": 71.71, "PBEsol": 71.67}}, "clean_face's_work_function_eV": {"r²SCAN": 4.75, "RPBE": 4.58, "PBEsol": 4.8}, "work_function_with_the_species_in_r²SCAN_eV": 4.8}, "lines": [{"line": "B 1s", "atom": "B1", "which_is": "B in B2H4, bonded to 2 H and B, and to 2 Ru of the surface", "atoms_like_it_with_itself": 1, "bond_lengths_ang": {"H": [1.32, 1.43], "B": [1.72], "surface Ru": [2.02, 2.05]}, "height_over_the_clean_face's_outermost_heavy_atom_ang": 1.6, "binding_energy_eV": {"r²SCAN": 189.34, "RPBE": 189.68, "PBEsol": 189.63}, "shifts": [{"from": "free B2H6's B bonded to 4 H and B", "eV": {"r²SCAN": -2.71, "RPBE": -2.84, "PBEsol": -2.58}, "initial-state_part_in_r²SCAN_eV": 1.33, "final-state_part_in_r²SCAN_eV": -4.04}], "in_r²SCAN": {"bader_charge_without_and_with_the_hole_e": [0.35, -0.88], "species'_gain_of_bader_electrons_with_the_hole": 1.3, "correction_for_the_hole's_images_already_included_eV": 0.0}}, {"line": "B 1s", "atom": "B2", "which_is": "B in B2H4, bonded to 3 H and B, and to Ru of the surface", "atoms_like_it_with_itself": 1, "bond_lengths_ang": {"H": [1.2, 1.2, 1.36], "B": [1.72], "surface Ru": [2.32]}, "height_over_the_clean_face's_outermost_heavy_atom_ang": 2.5, "binding_energy_eV": {"r²SCAN": 188.17, "RPBE": 188.56, "PBEsol": 188.45}, "shifts": [{"from": "free B2H6's B bonded to 4 H and B", "eV": {"r²SCAN": -3.89, "RPBE": -3.96, "PBEsol": -3.76}, "initial-state_part_in_r²SCAN_eV": -0.53, "final-state_part_in_r²SCAN_eV": -3.36}], "in_r²SCAN": {"bader_charge_without_and_with_the_hole_e": [1.48, -0.43], "species'_gain_of_bader_electrons_with_the_hole": 0.86, "correction_for_the_hole's_images_already_included_eV": -0.03}}, {"line": "Ru 3d5/2", "atom": "Ru3", "which_is": "surface Ru bonded to H, 6 Al and 4 Ru, and to 2 B of the species", "atoms_like_it_with_itself": 1, "bond_lengths_ang": {"H": [1.76], "Al": [2.6, 2.6, 2.61, 2.62, 2.71, 2.76], "Ru": [2.93, 3.03, 3.1, 3.11], "species B": [2.05, 2.32]}, "height_over_the_clean_face's_outermost_heavy_atom_ang": 0.2, "binding_energy_eV": {"r²SCAN": 279.3, "RPBE": 279.31, "PBEsol": 279.25}, "shifts": [{"from": "the substrate's own line", "eV": {"r²SCAN": 0.64, "RPBE": 0.6, "PBEsol": 0.56}, "initial-state_part_in_r²SCAN_eV": 0.53, "final-state_part_in_r²SCAN_eV": 0.11}], "in_r²SCAN": {"bader_charge_without_and_with_the_hole_e": [-1.33, -1.3], "correction_for_the_hole's_images_already_included_eV": 0.0}}, {"line": "Ru 3d5/2", "atom": "Ru4", "which_is": "surface Ru bonded to H, 6 Al and 4 Ru", "atoms_like_it_with_itself": 2, "bond_lengths_ang": {"H": [1.81], "Al": [2.56, 2.56, 2.58, 2.6, 2.6, 2.62], "Ru": [2.91, 3.0, 3.01, 3.05]}, "height_over_the_clean_face's_outermost_heavy_atom_ang": 0.0, "binding_energy_eV": {"r²SCAN": 278.59, "RPBE": 278.63, "PBEsol": 278.6}, "shifts": [{"from": "the substrate's own line", "eV": {"r²SCAN": -0.07, "RPBE": -0.08, "PBEsol": -0.08}, "initial-state_part_in_r²SCAN_eV": -0.04, "final-state_part_in_r²SCAN_eV": -0.03}], "in_r²SCAN": {"bader_charge_without_and_with_the_hole_e": [-1.65, -1.5], "correction_for_the_hole's_images_already_included_eV": 0.0}}, {"line": "Ru 3d5/2", "atom": "Ru5", "which_is": "surface Ru bonded to 2 H, 6 Al and 4 Ru, and to B of the species", "atoms_like_it_with_itself": 1, "bond_lengths_ang": {"H": [1.69, 1.78], "Al": [2.59, 2.61, 2.62, 2.63, 2.7, 2.75], "Ru": [2.93, 3.05, 3.09, 3.12], "species B": [2.02]}, "height_over_the_clean_face's_outermost_heavy_atom_ang": 0.2, "binding_energy_eV": {"r²SCAN": 279.48, "RPBE": 279.47, "PBEsol": 279.4}, "shifts": [{"from": "the substrate's own line", "eV": {"r²SCAN": 0.81, "RPBE": 0.76, "PBEsol": 0.72}, "initial-state_part_in_r²SCAN_eV": 0.69, "final-state_part_in_r²SCAN_eV": 0.12}], "in_r²SCAN": {"bader_charge_without_and_with_the_hole_e": [-1.35, -1.31], "correction_for_the_hole's_images_already_included_eV": 0.0}}], "agreement_of_the_functionals": {"shifts_whose_sign_they_agree_on": 4, "shifts_whose_sign_they_disagree_on": 0, "other_shifts_within_0.1_eV_of_zero_in_one_or_more": 1, "their_mean_span": "0.13 eV, or 8% of the shifts' mean size"}, "clean_face's_top_atoms'_binding_energies_in_r²SCAN_eV": ["Ru bonded to 6 Al and 4 Ru, 0.0 Å deep: 278.53", "Ru bonded to 8 Al and 6 Ru, 2.1 Å deep: 278.81"], "structure": {"about": "In Å, with z along the outward normal. The atoms with lines are numbered, and the rest of the species and the slab's nearest atoms follow.", "cell_ang": [[11.907, 0.0, 0.0], [-5.954, 8.42, 0.0], [0.0, 0.0, 20.0]], "atoms": ["B1 0.00 0.00 0.00", "B2 -1.46 0.03 0.91", "Ru3 -1.49 -0.21 -1.39", "Ru4 4.48 -0.19 -1.57", "Ru5 1.44 -0.18 -1.40", "H -0.17 0.24 1.29", "H 1.26 -0.63 0.21", "H -1.94 1.06 1.31", "H -1.73 -0.97 1.51", "H -3.02 -0.54 -0.61", "H 2.99 0.24 -0.64", "Al -0.02 1.94 -1.62", "Al 5.93 -2.31 -1.62", "Al 5.94 1.91 -1.62", "Al 5.94 -0.20 -3.70", "Al 2.97 -0.20 -3.69", "Al 2.96 -2.30 -1.62", "Al -3.00 1.90 -1.61", "Al -0.01 -2.34 -1.63", "Al 2.97 1.94 -1.64", "Al -3.00 -2.33 -1.63", "Al -0.01 -0.20 -3.67", "Al -3.02 -0.20 -3.69", "Ru 7.39 -0.21 -1.57", "Ru 4.45 1.91 -3.71", "Ru 4.45 -2.31 -3.71", "Ru 1.48 1.89 -3.69", "Ru -1.51 -2.29 -3.69", "Ru -1.51 1.89 -3.69", "Ru 1.48 -2.30 -3.69"]}, "run_times": ["the ground state of a slab in VASP, in PBEsol and then RPBE and then r²SCAN (72 atoms): 1,426 s on 16 vCPUs (AMD EPYC).", "a core hole of a slab in VASP, in PBEsol and then RPBE and then r²SCAN, 5 runs (72 atoms): 633 to 1,358 s each on 16 vCPUs (AMD EPYC, Intel Xeon)."]}